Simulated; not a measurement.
{"formula": "CsYBeTe3", "space_group": "Cmcm", "property": "orbital make-up of the electronic states", "method": {"name": "r²SCAN+rVV10, with Löwdin's projections of the states", "program": "our DFT code", "known_error": "In our tests on 61 crystals, our DFT code and VASP agreed within 0.05 eV on a centre and 1 point on a share nine times in ten, but another choice of orbitals often changes a share by 10 to 60% of itself, and typically moves a centre by 0.1 eV, or by 0.3 for an early metal's d and 0.7 for a metal's p."}, "notes": ["Our DFT code projects the states on free atoms' orbitals, made orthogonal by Löwdin's method, and our own script averages over energy, so counts and shares are approximate.", "A shell's centre is the mean energy of the middle 80% of its filled states, over all its element's atoms, and its marks are the means around their 10% and 90% points. Its count includes its share of the bonds, so a formally empty shell has one too.", "Energies are from the valence-band top, and states are counted down to −17 eV. A shell may have gaps between its marks, so its centre is a mean and needn't be a level. Weight in a distant band can pull a mark far out, and the centre too.", "The shares of the highest filled and the lowest empty state are means over any states that are degenerate with them. Those within 0.3 eV can differ, since a flatter band nearby can outweigh that state.", "The rest of the states lies in shells that aren't named, such as most elements' outer s, or in no orbital, as between the atoms. Most metals' empty p shells aren't projected on, so their neighbours' counts and shares take in part of that weight.", "The empty d shell of Cs isn't projected on, so the other atoms' shares take in part of that weight.", "The d shell of Y is wide enough to take in part of the neighbours' states, so its weight in the filled states can be too high.", "These states are calculated without spin–orbit coupling, which would split Cs 5p and Te 5p.", "The remaining notes are on the crystal's structure and ground state.", "The gap in r²SCAN+rVV10 is typically 20 to 30% too narrow, by our tests.", "With spin–orbit coupling a gap in r²SCAN+rVV10 is usually too narrow, so it needn't be nearer the real one than the gap without."], "values": {"filled_shells": {"Cs 5p": {"electrons_per_atom": 6.0, "centre_eV": -8.63, "lower_mark_eV": -8.9, "upper_mark_eV": -8.5}, "Y 4d": {"electrons_per_atom": 1.8, "centre_eV": null, "lower_mark_eV": null, "upper_mark_eV": -1.2}, "Te 5s": {"electrons_per_atom": 1.7, "centre_eV": -10.58, "lower_mark_eV": -11.3, "upper_mark_eV": -8.1}, "Te 5p": {"electrons_per_atom": 4.6, "centre_eV": -2.02, "lower_mark_eV": -3.7, "upper_mark_eV": -0.8}}, "shares_within_0.3_eV_of_the_valence_band_top_percent": {"Te 5p": 95, "Y 4d": 3, "the rest": 2}, "shares_within_0.3_eV_of_the_conduction_band_bottom_percent": {"Y 4d": 66, "Te 5p": 10, "Te 5s": 1, "the rest": 23}, "shares_of_the_highest_filled_state_percent": {"Te 5p": 99, "the rest": 1}, "shares_of_the_lowest_empty_state_percent": {"Y 4d": 65, "Te 5p": 7, "the rest": 27}}, "structure": {"cell": {"a": 4.289, "b": 16.771, "c": 11.559}, "sites": [["Cs", "4c", 0, 0.2613, 0.25], ["Y", "4a", 0, 0, 0], ["Be", "4c", 0, 0.5406, 0.25], ["Te", "4c", 0, 0.9483, 0.25], ["Te", "8f", 0, 0.3796, 0.5707]], "relaxed_in": "r²SCAN+rVV10", "starting_structure": "a calculated one, made by putting other elements into a structure from the Materials Project or the Crystallography Open Database and relaxing it with the learned potential PET-OMat"}, "ground_state": {"method": "r²SCAN+rVV10", "program": "our DFT code", "energy_above_hull_meV_per_atom": 24, "magnetic_order": "none"}, "notes_on_the_results": {"notes": ["Part of Y 4d lies far down, among the s bands, which pull its lower mark down to −9.2 eV, and can pull its centre too, which comes out at −2.77 eV, so neither is given as a value.", "The highest energy at which Cs 5p holds most of the states is −8.41 eV, and the next band begins 3.55 eV above that."]}, "run_times": {"this_property": ["Our DFT code, r²SCAN+rVV10 single point with density of states (12 atoms, 108 k-points, 845-point k-mesh for the density of states): 41 s on 16 vCPUs (Intel Xeon)."]}}